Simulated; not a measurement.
{"formula": "SrFe6Ge6", "space_group": "P6/mmm", "property": "Bader charges", "method": {"name": "r²SCAN, with Bader's analysis of the density", "program": "our DFT code", "known_error": "In our tests on over 100 crystals, our DFT code's and VASP's mean charges of an element differed by 0.01 e in the median, and by about 0.3 e at most, in perchlorates, where our DFT code's match a calculation with all the electrons."}, "notes": ["Sites are numbered by element in the order of the structure's list, and are given only where an element's atoms differ by 0.05 e or more.", "A Bader charge is not an oxidation state: in a salt it's usually smaller, and in an alloy it also counts how the atoms share the space.", "Our own script averages the atoms' charges, and gives any maximum of the density on a bond between two like atoms of a non-metal or metalloid to those atoms.", "Electrons between the atoms, as in an electride, count as an atom's unless the density has a maximum there.", "The remaining notes are on the crystal's structure and ground state.", "r²SCAN puts the magnetic metals Cr, Fe and Co too low in energy beside many of their compounds, so one that has been made can seem unstable, most of all where that element is among its competing phases.", "r²SCAN can give a metal moments that are too large, or that the real one lacks, and can choose the wrong order."], "values": {"mean_charges_e": {"Sr": 1.2, "Fe": 0.17, "Ge": -0.37}, "charges_of_unlike_sites_e": {"Ge1": -0.57, "Ge2": -0.2, "Ge3": -0.34}, "mean_basin_volumes_Å3": {"Sr": 15.1, "Fe": 12.2, "Ge": 17.2}}, "structure": {"cell": {"a": 5.181, "c": 8.24}, "sites": [["Sr", "1a", 0, 0, 0], ["Fe", "6i", 0.5, 0, 0.253], ["Ge", "2c", "1/3", "2/3", 0], ["Ge", "2d", "1/3", "2/3", 0.5], ["Ge", "2e", 0, 0, 0.3501]], "relaxed_in": "r²SCAN", "starting_structure": "a guess, made by putting other elements into another crystal's structure, and relaxing or resizing it with learned potentials"}, "ground_state": {"method": "r²SCAN", "program": "our DFT code", "energy_above_hull_meV_per_atom": 102, "magnetic_order": "antiferromagnetic"}, "run_times": {"this_property": ["Our DFT code, r²SCAN single point with Bader charges (13 atoms, 600 k-points, spin-polarised): 59 s on 16 vCPUs (Intel Xeon)."]}}